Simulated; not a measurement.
{"formula": "La2Fe2Si2C", "space_group": "C2/m", "property": "surface energy and work function", "of": {"face": "(1 0 0)", "terminations": ["FeSi, with FeSi at 1.08 Å beneath it as cut", "La, with C at 0.49 Å beneath it as cut"]}, "method": {"name": "r²SCAN on a slab", "program": "dft", "known_error": "In our r²SCAN tests on four faces of Fe and Ni, work functions were 0.25 to 1.0 eV too low, and Fe's mean surface energy matched measurement; other magnets' are untested."}, "notes": ["The slab was started in the crystal's magnetic order, and no other was tried at the face.", "The surface stress is rough: in our test on one face of a metal, it went from 0.8 to 1.9 N/m with the mesh and the thickness.", "The moments are sizes, for each element's outermost atoms, however deep those lie. Each is within a sphere whose radius is about 0.4 of its atom's shortest bond, so a change in that bond at the face changes the value by that alone.", "The cut breaks 20.4 La–Fe (3.11 to 3.44 Å), 17.0 La–Si (3.16 to 3.34 Å), 6.8 La–La (3.94 to 3.98 Å) and 3.4 Fe–C (1.81 Å) bonds per nm², for the two new faces together.", "The slab's two sides differ, so its energy and stress are their means, and any pair of numbers is in the order of the terminations.", "The slab is bare and stoichiometric. A learned potential (PET-OMat) chose its cut and starting positions, from which r²SCAN relaxed it, with its middle held. A reconstruction may have been missed, and no other thickness was tried.", "The remaining notes are on the crystal's structure and ground state.", "r²SCAN can give a metal moments that are too large, or that the real one lacks, and can choose the wrong order."], "caution": "Some of these results are doubtful; see the notes after them.", "values": {"mean_surface_energy_J_per_m2": 1.61, "work_function_eV": [4.53, 2.44], "mean_tensile_surface_stress_averaged_over_directions_N_per_m": 0.3, "outer_atoms_move_out_from_slab_middle_A": [{"Si": -0.21, "Fe": -0.45}, {"La": -0.12}], "moment_within_spheres_of_topmost_atoms_μB": [{"Fe": 2.3}, {"Fe": 1.81}], "their_moment_within_spheres_in_the_crystal_μB": [{"Fe": 1.68}, {"Fe": 1.68}]}, "structure": {"cell": {"a": 11.236, "b": 4.085, "c": 7.198, "beta": 128.99}, "sites": [["La", "4i", 0.4443, 0, 0.7014], ["Fe", "4i", 0.19, 0, 0.0863], ["Si", "4i", 0.1864, 0, 0.7555], ["C", "2a", 0, 0, 0]], "relaxed_in": "r²SCAN", "starting_structure": "a calculated one from the Materials Project", "slab": {"atoms": 42, "thickness_A": 13.1, "surface_cell": {"a": 7.2, "b": 8.17, "gamma": 89.5}}}, "ground_state": {"method": "r²SCAN", "program": "dft", "energy_above_hull_meV_per_atom": 0, "magnetic_order": "antiferromagnetic"}, "notes_on_the_results": {"notes": ["Another cut of this face gives 1.73 J/m².", "Another cut of this face, which the learned potential puts about as low or lower, wasn't calculated to the end or failed a check.", "The remaining notes are on the crystal's structure and ground state.", "In its magnetic order, a distortion strains the crystal by up to 0.6% and shifts atoms by up to 0.04 Å, which is averaged out in the structure that is given."]}, "run_times": {"this_property": ["The learned potential PET-OMat, first guess at the structure, which DFT may not use (14 atoms): 9 s on 4 vCPUs (Intel Xeon).", "The learned potential PET-OMat, screening and relaxations of candidate slabs, 4 runs: from 51 s (at most 96 atoms, 1 face) to 4.3 min (at most 96 atoms, 14 faces) on 16 vCPUs (AMD EPYC), summing to 7.4 min.", "r²SCAN relaxation in a fixed cell, 4 runs (spin-polarised, cell with vacuum): from 71 s (28 atoms, 35 k-points, 4 steps) to 10 min (42 atoms, 30 k-points, 8 steps) on 16 vCPUs (AMD EPYC), summing to 17 min.", "r²SCAN single point, 7 runs (spin-polarised): from 65 s (14 atoms, 840 k-points) to 5.0 min (42 atoms, 56 k-points, cell with vacuum) on 16 vCPUs (AMD EPYC), summing to 15 min.", "r²SCAN relaxation in a fixed cell, unfinished (84 atoms, 15 k-points, spin-polarised, cell with vacuum): 9.4 h on 16 vCPUs (AMD EPYC).", "Together these used 161 vCPU-hours.", "These runs were for 5 cuts of its faces together."]}}